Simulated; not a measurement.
{"material": "amorphous MgSiO₃ on monolayer MoS₂", "family": "amorphous insulators on monolayer channels", "design": {"channel": "MoS2", "host": "Si", "guest": "Mg", "share": 0.5, "nitrogen": 0}, "what": "one periodic stack of amorphous MgSiO₃ and monolayer MoS₂, with two interfaces", "formula": "Mg27Mo12H8O85S24Si27", "method": "A stack is periodic, with one perfect trigonal prismatic sheet of 12 formula units between the two faces of a film of the insulator. The film was melted and quenched alone by the learned potential PET-MAD, with every mass set to 25 u, and four hydrogens on each face, which extra anions balance (two H₂O in an oxide). Restraints kept it within 21 Å, the anions apart, and each hydrogen on an anion near its face. That potential, with D3's dispersion, laid the sheet on the film and set the stack's height. Then r²SCAN+rVV10 relaxed its atoms for up to about eight steps at Γ, and r²SCAN at one other k-point lined up the sheet and the film's middle by the potentials at their atoms. The insulator's edges are medians over 6 cells of the glass alone, which PET-MAD quenched and r²SCAN relaxed. They are from PBE0 with 1/ε∞ of exact exchange, in one snapshot of PET-MAD's zero-point and 300 K vibrations. The sheet is cut from the 2H crystal, as r²SCAN+rVV10 relaxes that. Its edges are the free sheet's in HSE06, each moved as spin–orbit coupling moves r²SCAN's. The code is our DFT code, but for the crystal, the spin–orbit shifts and the glass's ε∞, which are VASP's.", "check_against_measurements": {"summary": "This method failed its check, against 20 barriers for holes by photoemission on MoS₂ and WS₂ of one or more layers. A change of insulator was 1.31 eV off (root mean square), where 0.5 was allowed and predicting no change gives 1.28. The values were 1.0 eV off, and the worst, one each of TiO₂ and ZnO, 2.5 eV. Three changes of channel on silica were 0.95 eV off, against 0.57. Six conduction edges by internal photoemission were from 0.4 eV too low to 1.4 eV too high. These figures are from before hydrogen was tethered to the anions in the melt. The channel's gap, which the barrier for electrons subtracts, is unchecked, as are the density, the permittivity and the bonds.", "properties": {}}, "caveats": ["The barriers rest on the dipoles of the film's faces, which the potential and the assumed amount of hydrogen set, and the standard errors leave that out. The potential feels no long-range field, and nothing keeps a film unpolarised. So a stack's barriers are for the film's middle, between faces whose own can differ by 2 eV. An insulator that is grown on a sheet may meet it quite differently, and its screening of the sheet's gap isn't included.", "A stack has a gap if r²SCAN gives it over 0.3 eV at its one k-point. The others are averaged in, and the mean is unsound if they are the majority.", "By our own rule, a cell is partly crystallised if its cations' strongest Bragg peak is over half a perfect crystal's. Glassy ones have 0.15 to 0.4 of it, and some lie between.", "The hybrid's gaps of these glasses can miss those of real films by about 2 eV either way. Silica's is 9.9 eV against a measured 8.9 (Afanas'ev and Stesmans, 2000).", "The quick quench leaves defects in some films, such as molecules of water, or silicon with under four anions."], "against_photoemission": "This very pair wasn't compared. In the check's SiO₂ on monolayer MoS₂, the insulator's conduction edge over the channel's valence edge is 1.41 eV above one group's measured value. In the check's SiO₂ on multilayer MoS₂, the insulator's conduction edge over the channel's valence edge is 0.97 eV above one group's measured value. This design may miss by another amount.", "this_stack": {"electron_barrier_ev": 2.54, "hole_barrier_ev": 3.232, "r2scan_gap_at_one_k_point_ev": 2.099}, "mean_of_all_stacks": {"electron_barrier_ev": 2.913, "hole_barrier_ev": 2.859, "percent_with_a_gap": 100.0}, "partly_crystallised": false, "strongest_bragg_peak_of_the_cations": 0.242, "closest_pair_across_without_hydrogen": {"atoms": "S–O", "angstrom": 2.98}, "hydrogens_on_no_anion": 0, "oxygens_with_two_or_more_hydrogens": 1, "silicons_with_under_four_anions": 0, "quench_ps": 14.4, "structure_from_learned_potential": {"lattice_angstrom": [[11.0, 0.0, 0.0], [-5.5, 9.526, 0.0], [0.0, 0.0, 25.03]], "sites_fractional": [["Mo", 0.1543, 0.666, 0.0603], ["S", 0.8198, 0.332, 0.9978], ["S", 0.8215, 0.333, 0.1219], ["Mo", 0.3225, 0.0001, 0.0614], ["S", 0.9879, 0.666, 0.9979], ["S", 0.9872, 0.6672, 0.1217], ["Mo", 0.1547, 0.1656, 0.0594], ["S", 0.8213, 0.8317, 0.9978], ["S", 0.8217, 0.8331, 0.122], ["Mo", 0.3217, 0.499, 0.0602], ["S", 0.9876, 0.1654, 0.9972], ["S", 0.9866, 0.1653, 0.1209], ["Mo", 0.4881, 0.8323, 0.0611], ["S", 0.1556, 0.5004, 0.9979], ["S", 0.1538, 0.4981, 0.1218], ["Mo", 0.4882, 0.3329, 0.0601], ["S", 0.1581, 0.999, 0.9987], ["S", 0.1544, 0.0003, 0.1226], ["Mo", 0.6545, 0.6651, 0.0605], ["S", 0.3221, 0.3331, 0.9976], ["S", 0.3204, 0.3318, 0.1216], ["Mo", 0.8207, 0.9989, 0.0595], ["S", 0.489, 0.6668, 0.9991], ["S", 0.4882, 0.665, 0.1229], ["Mo", 0.6537, 0.1659, 0.0604], ["S", 0.3221, 0.834, 0.9992], ["S", 0.3206, 0.8319, 0.1232], ["Mo", 0.8202, 0.4995, 0.0599], ["S", 0.4876, 0.1654, 0.9985], ["S", 0.4891, 0.168, 0.1228], ["Mo", 0.9888, 0.8332, 0.0599], ["S", 0.6542, 0.4995, 0.9979], ["S", 0.6541, 0.4993, 0.1225], ["Mo", 0.9874, 0.3319, 0.0593], ["S", 0.6528, 0.9987, 0.9982], ["S", 0.6557, 0.0005, 0.1225], ["Si", 0.4433, 0.7112, 0.5831], ["O", 0.2478, 0.2946, 0.642], ["O", 0.2517, 0.5119, 0.26], ["O", 0.5046, 0.5127, 0.6538], ["O", 0.5552, 0.3239, 0.7976], ["O", 0.1007, 0.233, 0.2316], ["O", 0.4911, 0.7429, 0.4426], ["Mg", 0.5515, 0.0555, 0.4119], ["O", 0.1361, 0.0052, 0.6685], ["O", 0.8606, 0.4729, 0.8534], ["Mg", 0.9409, 0.2648, 0.7086], ["O", 0.1053, 0.3735, 0.7691], ["Mg", 0.5153, 0.7047, 0.2873], ["O", 0.4557, 0.0757, 0.5532], ["Si", 0.428, 0.925, 0.3175], ["Si", 0.1894, 0.5383, 0.7738], ["O", 0.7212, 0.045, 0.4166], ["O", 0.62, 0.215, 0.477], ["O", 0.3429, 0.0094, 0.291], ["O", 0.8619, 0.6257, 0.289], ["O", 0.1309, 0.4735, 0.3997], ["O", 0.0115, 0.638, 0.6732], ["Mg", 0.0708, 0.8171, 0.6343], ["O", 0.6616, 0.8054, 0.3515], ["Si", 0.2923, 0.7617, 0.8621], ["O", 0.3492, 0.1463, 0.4742], ["O", 0.7504, 0.0911, 0.7341], ["Si", 0.3407, 0.91, 0.5591], ["O", 0.8596, 0.7739, 0.6213], ["O", 0.3625, 0.3364, 0.4106], ["O", 0.8714, 0.7768, 0.8484], ["Mg", 0.3252, 0.6634, 0.3983], ["O", 0.2672, 0.1967, 0.8226], ["O", 0.3356, 0.6811, 0.6364], ["Si", 0.8172, 0.6361, 0.5832], ["Mg", 0.8045, 0.9195, 0.5827], ["O", 0.3151, 0.6163, 0.7305], ["O", 0.7156, 0.8954, 0.2621], ["O", 0.3865, 0.3732, 0.2431], ["O", 0.1257, 0.7366, 0.3203], ["Si", 0.404, 0.3528, 0.673], ["O", 0.1463, 0.7201, 0.8854], ["O", 0.9303, 0.1516, 0.3238], ["O", 0.4632, 0.5371, 0.8785], ["O", 0.9825, 0.1009, 0.4348], ["O", 0.2691, 0.8953, 0.6157], ["Si", 0.007, 0.4915, 0.4264], ["O", 0.3598, 0.3261, 0.736], ["Si", 0.7805, 0.3414, 0.4962], ["O", 0.9842, 0.669, 0.565], ["Mg", 0.7316, 0.675, 0.7912], ["Mg", 0.7455, 0.3811, 0.7916], ["Mg", 0.7718, 0.6428, 0.466], ["O", 0.4237, 0.8251, 0.5497], ["O", 0.8992, 0.3406, 0.4556], ["O", 0.3863, 0.8741, 0.3785], ["Mg", 0.9319, 0.4773, 0.6168], ["O", 0.1943, 0.0551, 0.3889], ["Si", 0.9279, 0.9427, 0.856], ["Si", 0.5509, 0.4475, 0.2644], ["Si", 0.6607, 0.0309, 0.6789], ["Si", 0.2686, 0.9178, 0.7681], ["Mg", 0.5586, 0.2319, 0.3123], ["Si", 0.9623, 0.6656, 0.3402], ["O", 0.0349, 0.1451, 0.7061], ["O", 0.0864, 0.6165, 0.4713], ["O", 0.5246, 0.3337, 0.5478], ["Si", 0.4602, 0.6681, 0.8519], ["O", 0.9517, 0.7955, 0.3669], ["Si", 0.6227, 0.7542, 0.413], ["Mg", 0.3719, 0.0508, 0.6691], ["O", 0.7709, 0.8473, 0.4482], ["O", 0.8023, 0.3081, 0.5587], ["O", 0.7782, 0.8056, 0.7307], ["Mg", 0.6192, 0.2799, 0.6112], ["Si", 0.3766, 0.7582, 0.695], ["O", 0.5827, 0.7342, 0.809], ["O", 0.9732, 0.7894, 0.4766], ["Si", 0.4838, 0.2008, 0.5117], ["Mg", 0.0091, 0.9356, 0.4241], ["O", 0.6089, 0.5911, 0.4159], ["Mg", 0.1273, 0.2113, 0.7796], ["O", 0.9546, 0.0227, 0.7983], ["O", 0.3625, 0.0849, 0.7522], ["O", 0.2863, 0.6108, 0.8295], ["O", 0.3447, 0.8829, 0.8167], ["O", 0.3977, 0.7973, 0.2785], ["Mg", 0.7365, 0.0082, 0.3315], ["O", 0.7971, 0.4904, 0.4869], ["Mg", 0.0745, 0.2673, 0.3844], ["O", 0.6093, 0.346, 0.2487], ["Mg", 0.5208, 0.5032, 0.5675], ["Si", 0.2416, 0.3643, 0.2614], ["O", 0.4575, 0.2507, 0.6541], ["Si", 0.043, 0.1374, 0.2869], ["O", 0.0655, 0.0229, 0.8932], ["Mg", 0.1933, 0.6456, 0.269], ["O", 0.5882, 0.0608, 0.32], ["O", 0.8459, 0.5934, 0.7655], ["Si", 0.822, 0.0231, 0.4577], ["O", 0.219, 0.8578, 0.5145], ["O", 0.7939, 0.9649, 0.8734], ["Si", 0.0618, 0.7297, 0.5042], ["Mg", 0.9874, 0.9305, 0.7344], ["O", 0.5464, 0.859, 0.6969], ["O", 0.1904, 0.2678, 0.3192], ["Mg", 0.6688, 0.7131, 0.6669], ["O", 0.6171, 0.6142, 0.2576], ["Si", 0.3429, 0.1767, 0.4105], ["O", 0.767, 0.0427, 0.6328], ["O", 0.4087, 0.5661, 0.3532], ["O", 0.5735, 0.1031, 0.6591], ["O", 0.0124, 0.0951, 0.5972], ["O", 0.0079, 0.5611, 0.2326], ["Si", 0.395, 0.2375, 0.7826], ["Mg", 0.2217, 0.4566, 0.6198], ["Mg", 0.7347, 0.9316, 0.7761], ["Mg", 0.1435, 0.933, 0.3253], ["O", 0.3679, 0.5497, 0.5623], ["O", 0.02, 0.3645, 0.6313], ["O", 0.1058, 0.8636, 0.7739], ["Mg", 0.8952, 0.1925, 0.581], ["O", 0.3085, 0.8534, 0.7143], ["O", 0.8641, 0.3923, 0.7249], ["O", 0.4363, 0.7779, 0.8898], ["Si", 0.9503, 0.5625, 0.7295], ["O", 0.0866, 0.6044, 0.7714], ["Si", 0.1033, 0.1305, 0.6503], ["Mg", 0.8054, 0.7767, 0.2877], ["O", 0.0219, 0.9826, 0.2831], ["O", 0.6023, 0.7654, 0.6003], ["Mg", 0.9843, 0.6792, 0.838], ["O", 0.9269, 0.5368, 0.3825], ["O", 0.7103, 0.6388, 0.5404], ["O", 0.8131, 0.0428, 0.521], ["O", 0.4736, 0.1737, 0.3832], ["O", 0.7576, 0.4918, 0.6163], ["Si", 0.4739, 0.4761, 0.3772], ["O", 0.5367, 0.4178, 0.3315], ["H", 0.9596, 0.4755, 0.2124], ["H", 0.341, 0.0071, 0.2524], ["H", 0.7279, 0.9321, 0.2265], ["H", 0.9338, 0.5807, 0.251], ["H", 0.8602, 0.4347, 0.8879], ["H", 0.4037, 0.4824, 0.9077], ["H", 0.7424, 0.9239, 0.9058], ["H", 0.1528, 0.0855, 0.8736]]}, "structure_after_r2scan": {"lattice_angstrom": [[11.0, 0.0, 0.0], [-5.5, 9.526, 0.0], [0.0, 0.0, 25.03]], "sites_fractional": [["Mo", 0.1212, 0.6418, 0.0664], ["S", 0.7877, 0.3085, 0.004], ["S", 0.7894, 0.3095, 0.129], ["Mo", 0.2887, 0.9755, 0.0675], ["S", 0.9551, 0.6418, 0.0037], ["S", 0.9545, 0.6431, 0.1285], ["Mo", 0.121, 0.1412, 0.0656], ["S", 0.7883, 0.8083, 0.0034], ["S", 0.7887, 0.8087, 0.1284], ["Mo", 0.2884, 0.4753, 0.0661], ["S", 0.9545, 0.1417, 0.0032], ["S", 0.9537, 0.1404, 0.1279], ["Mo", 0.4549, 0.8085, 0.0673], ["S", 0.1217, 0.4759, 0.0037], ["S", 0.1216, 0.4744, 0.1283], ["Mo", 0.4552, 0.3088, 0.0662], ["S", 0.1239, 0.9745, 0.0045], ["S", 0.1208, 0.9758, 0.1291], ["Mo", 0.6217, 0.6417, 0.0663], ["S", 0.2886, 0.3088, 0.0032], ["S", 0.2872, 0.3075, 0.1275], ["Mo", 0.7879, 0.9751, 0.0658], ["S", 0.4555, 0.6433, 0.0047], ["S", 0.4553, 0.6409, 0.1292], ["Mo", 0.6218, 0.1423, 0.0669], ["S", 0.2892, 0.8095, 0.0051], ["S", 0.2871, 0.8073, 0.13], ["Mo", 0.7882, 0.4757, 0.0664], ["S", 0.4547, 0.1411, 0.0045], ["S", 0.4556, 0.1433, 0.1296], ["Mo", 0.9555, 0.8089, 0.066], ["S", 0.6218, 0.4753, 0.0037], ["S", 0.6213, 0.4755, 0.1286], ["Mo", 0.9548, 0.3081, 0.066], ["S", 0.6201, 0.975, 0.0043], ["S", 0.6227, 0.9758, 0.1291], ["Si", 0.4536, 0.7179, 0.5824], ["O", 0.2568, 0.2992, 0.6397], ["O", 0.2825, 0.535, 0.2567], ["O", 0.5128, 0.5177, 0.6536], ["O", 0.5655, 0.3346, 0.7952], ["O", 0.1076, 0.2582, 0.2305], ["O", 0.5016, 0.7509, 0.4398], ["Mg", 0.5572, 0.0565, 0.4097], ["O", 0.1484, 0.0122, 0.667], ["O", 0.8681, 0.481, 0.8518], ["Mg", 0.9501, 0.2695, 0.7067], ["O", 0.1152, 0.3795, 0.7671], ["Mg", 0.5058, 0.6984, 0.2809], ["O", 0.4676, 0.084, 0.5517], ["Si", 0.4328, 0.9307, 0.3149], ["Si", 0.198, 0.5442, 0.7725], ["O", 0.7275, 0.0481, 0.4145], ["O", 0.6302, 0.2235, 0.4751], ["O", 0.3534, 0.021, 0.2886], ["O", 0.8601, 0.6255, 0.2884], ["O", 0.1392, 0.4839, 0.3969], ["O", 0.023, 0.6439, 0.6714], ["Mg", 0.084, 0.824, 0.6332], ["O", 0.6717, 0.8083, 0.3487], ["Si", 0.2981, 0.7645, 0.8618], ["O", 0.3582, 0.1514, 0.4726], ["O", 0.7595, 0.0972, 0.7336], ["Si", 0.3535, 0.9183, 0.5579], ["O", 0.8699, 0.7799, 0.6219], ["O", 0.3757, 0.3437, 0.4097], ["O", 0.8823, 0.7865, 0.8475], ["Mg", 0.3352, 0.6688, 0.3962], ["O", 0.2786, 0.2057, 0.8226], ["O", 0.3444, 0.6869, 0.6354], ["Si", 0.829, 0.6447, 0.5825], ["Mg", 0.8133, 0.9242, 0.5814], ["O", 0.326, 0.6247, 0.7303], ["O", 0.7189, 0.8967, 0.2591], ["O", 0.3905, 0.37, 0.2427], ["O", 0.1304, 0.7486, 0.3135], ["Si", 0.4114, 0.3569, 0.6716], ["O", 0.1526, 0.7256, 0.8848], ["O", 0.9341, 0.1617, 0.3211], ["O", 0.4609, 0.5348, 0.8807], ["O", 0.9892, 0.1077, 0.4325], ["O", 0.2826, 0.9016, 0.6147], ["Si", 0.0172, 0.5039, 0.4247], ["O", 0.363, 0.3261, 0.7343], ["Si", 0.7905, 0.3501, 0.4941], ["O", 0.9957, 0.6811, 0.5633], ["Mg", 0.739, 0.6799, 0.7912], ["Mg", 0.7556, 0.3878, 0.7895], ["Mg", 0.7833, 0.6529, 0.4645], ["O", 0.4366, 0.8331, 0.5488], ["O", 0.9083, 0.3508, 0.4523], ["O", 0.3894, 0.8767, 0.3755], ["Mg", 0.9413, 0.4818, 0.6151], ["O", 0.2048, 0.065, 0.3859], ["Si", 0.9391, 0.9527, 0.8541], ["Si", 0.5569, 0.4486, 0.2625], ["Si", 0.6702, 0.0368, 0.6782], ["Si", 0.2777, 0.9228, 0.7678], ["Mg", 0.5651, 0.2333, 0.3102], ["Si", 0.9698, 0.6777, 0.3368], ["O", 0.044, 0.1503, 0.7038], ["O", 0.0968, 0.6227, 0.4716], ["O", 0.5343, 0.341, 0.5461], ["Si", 0.4626, 0.6669, 0.8529], ["O", 0.9607, 0.8104, 0.3615], ["Si", 0.6325, 0.76, 0.4103], ["Mg", 0.3821, 0.0571, 0.6684], ["O", 0.7805, 0.8527, 0.4459], ["O", 0.8145, 0.3162, 0.5562], ["O", 0.7848, 0.8121, 0.7314], ["Mg", 0.6276, 0.285, 0.6097], ["Si", 0.3849, 0.7647, 0.6938], ["O", 0.5871, 0.7331, 0.811], ["O", 0.9866, 0.7979, 0.4729], ["Si", 0.4939, 0.2082, 0.5098], ["Mg", 0.02, 0.9452, 0.4209], ["O", 0.619, 0.5973, 0.4141], ["Mg", 0.1414, 0.219, 0.7766], ["O", 0.9709, 0.0321, 0.7964], ["O", 0.3723, 0.0902, 0.7526], ["O", 0.2905, 0.6124, 0.8293], ["O", 0.3531, 0.8853, 0.816], ["O", 0.4018, 0.8058, 0.2746], ["Mg", 0.7421, 0.01, 0.3279], ["O", 0.8067, 0.4992, 0.4856], ["Mg", 0.0732, 0.2751, 0.383], ["O", 0.6168, 0.3482, 0.2465], ["Mg", 0.5327, 0.5116, 0.5659], ["Si", 0.2543, 0.3791, 0.2604], ["O", 0.4669, 0.2563, 0.653], ["Si", 0.0515, 0.1555, 0.2844], ["O", 0.0707, 0.0361, 0.8938], ["Mg", 0.1982, 0.6517, 0.2653], ["O", 0.5943, 0.0631, 0.3184], ["O", 0.8563, 0.6011, 0.7636], ["Si", 0.8287, 0.0272, 0.4557], ["O", 0.232, 0.8666, 0.5131], ["O", 0.8003, 0.9729, 0.8672], ["Si", 0.0742, 0.7398, 0.5025], ["Mg", 0.9951, 0.9346, 0.7329], ["O", 0.5543, 0.8658, 0.6958], ["O", 0.1962, 0.2856, 0.3182], ["Mg", 0.6785, 0.7188, 0.6671], ["O", 0.6173, 0.614, 0.2542], ["Si", 0.3533, 0.1833, 0.4089], ["O", 0.7769, 0.0488, 0.632], ["O", 0.4174, 0.5706, 0.3516], ["O", 0.5839, 0.1099, 0.6581], ["O", 0.0207, 0.0983, 0.5953], ["O", 0.9991, 0.5326, 0.2397], ["Si", 0.4043, 0.2436, 0.7819], ["Mg", 0.2302, 0.4606, 0.6171], ["Mg", 0.7447, 0.9398, 0.7771], ["Mg", 0.1514, 0.9475, 0.3206], ["O", 0.3786, 0.5571, 0.5607], ["O", 0.0294, 0.3691, 0.6294], ["O", 0.115, 0.869, 0.7738], ["Mg", 0.9032, 0.1969, 0.5789], ["O", 0.3157, 0.859, 0.7133], ["O", 0.8746, 0.399, 0.7228], ["O", 0.44, 0.7784, 0.8903], ["Si", 0.9604, 0.5693, 0.7277], ["O", 0.0957, 0.6105, 0.77], ["Si", 0.1124, 0.1351, 0.6483], ["Mg", 0.7974, 0.7723, 0.2878], ["O", 0.04, 0.0062, 0.2783], ["O", 0.6117, 0.7705, 0.6004], ["Mg", 0.994, 0.6876, 0.8365], ["O", 0.9417, 0.5561, 0.3817], ["O", 0.7236, 0.6501, 0.5395], ["O", 0.8207, 0.0468, 0.5192], ["O", 0.4833, 0.1784, 0.3817], ["O", 0.7684, 0.4984, 0.6145], ["Si", 0.4845, 0.4821, 0.3755], ["O", 0.5462, 0.4229, 0.3296], ["H", 0.9494, 0.4391, 0.2252], ["H", 0.3505, 0.0171, 0.2499], ["H", 0.7339, 0.9332, 0.2234], ["H", 0.9271, 0.5594, 0.2536], ["H", 0.869, 0.4441, 0.8864], ["H", 0.3875, 0.4687, 0.9038], ["H", 0.74, 0.9265, 0.8973], ["H", 0.1595, 0.0976, 0.875]]}, "definitions": "The barrier for holes is the channel's valence edge less the insulator's, and that for electrons is the insulator's conduction edge less the channel's. By our own rule, the glass's valence edge passes over one filled level for every 20 anions, which in oxides usually puts it 0.2 to 0.7 eV under the highest, and with nitrogen can put it further. Its conduction edge passes over up to as many empty levels that are spread over fewer than ten atoms.", "run_times": ["r²SCAN and HSE06 on the channel in our DFT code, 2 runs (3 to 12 atoms): 8 to 30 s each on 16 vCPUs (AMD EPYC, Intel Xeon).", "melt, quench and vibrations of the glass with PET-MAD, 6 runs (120 atoms): 3,242 to 4,259 s each on 4 vCPUs (AMD EPYC).", "r²SCAN relaxation of the glass in our DFT code, 6 runs (120 atoms): 161 to 710 s each on 16 vCPUs (Intel Xeon).", "levels of the glass in our DFT code, once with HSE06 and twice with dielectric-dependent PBE0, 6 runs (120 atoms): 285 to 844 s each on 16 vCPUs (AMD EPYC, Intel Xeon).", "melt and quench of the film with PET-MAD, 16 runs (147 atoms): 1,619 to 2,814 s each on 4 vCPUs (AMD EPYC).", "relaxation of the sheet on the film with PET-MAD and D3, 16 runs (183 atoms): 581 to 711 s each on 4 vCPUs (AMD EPYC).", "r²SCAN+rVV10 relaxation of the stack in our DFT code, 16 runs (183 atoms): 52 to 337 s each on 16 vCPUs (AMD EPYC, Intel Xeon)."]}